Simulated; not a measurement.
{"formula": "CoU2S5", "space_group": "C2/c", "property": "plasma frequency and Fermi velocity", "method": {"name": "r²SCAN", "program": "The DFT code and BoltzTraP2 26.3.1", "known_error": "In our tests on 28 metals, its plasma frequencies missed the measured ones by 13% in the median and were mostly too high, most of all in the magnets Fe and FeSn, at 1.7 and 2.6 times the measured."}, "notes": ["BoltzTraP2 interpolated the bands from 1507 irreducible k-points. The sums over the Fermi surface are at 300 K, without spin–orbit coupling. The plasma frequency is Drude's, unscreened. All electrons are taken to have one mean free path λ, which isn't calculated. Correlations that make electrons heavier are left out.", "In reality an actinide's 5f bands are much changed by spin–orbit coupling and by correlation, which are left out, so these figures are only a rough guide wherever those bands reach the Fermi level.", "These are the figures of the magnetic order that is given, and can change much with that order.", "The remaining notes are on the crystal's structure and ground state.", "A partly filled 5f shell has several states in r²SCAN, and a calculation can end in one that is up to 0.1 eV per atom above the lowest, with another gap and another ranking of the magnetic orders.", "The ground state's moments on uranium are the spins alone, without the orbital moments that spin–orbit coupling brings. The real moments on uranium, and their order, may be quite different, or they may vanish.", "r²SCAN puts the filled 5f levels of uranium too high and the empty ones too low, which can close a gap, and then makes its magnetic order unreliable.", "r²SCAN can give a metal moments that are too large, or that the real one lacks, and can choose the wrong order."], "caution": "Some of these results are doubtful; see the notes after them.", "structure": {"cell": {"a": 14.76, "b": 6.123, "c": 7.058, "beta": 97.91}, "sites": [["Co", "4c", 0.25, 0.25, 0], ["U", "8f", 0.1087, 0.2091, 0.5832], ["S", "4e", 0, 0.0887, 0.25], ["S", "8f", 0.0966, 0.3781, 0.9277], ["S", "8f", 0.2218, 0.0689, 0.3192]], "relaxed_in": "r²SCAN", "starting_structure": "a calculated one from the Materials Project"}, "values": {"plasma_frequency_eV": 0.68, "rms_fermi_velocity_1e5_m_per_s": 1.43, "resistivity_times_mean_free_path_1e-16_ohm_m2": 163, "lowest_plasma_frequency_eV": 0.59, "highest_plasma_frequency_eV": 0.76, "resistivity_times_mean_free_path_along_best_axis_1e-16_ohm_m2": 137, "resistivity_times_mean_free_path_along_worst_axis_1e-16_ohm_m2": 206, "spin_polarisation_of_current_percent": 100}, "ground_state": {"method": "r²SCAN", "program": "dft", "energy_above_hull_meV_per_atom": 31, "magnetic_order": "ferromagnetic"}, "notes_on_the_results": {"notes": ["The plasma frequency is 0.76 eV at 11° from the normal to the ab plane, 0.67 along b and 0.59 at 11° from a, with a root mean square of 0.68.", "The resistivity times λ is 137 × 10⁻¹⁶ Ω m² at 20° from the normal to the ab plane, 159 along b and 206 at 20° from a, with a harmonic mean of 163.", "The mean plasma frequency is 0.68 eV for the majority spin and 0.00 eV for the minority spin, which add in squares. In these sums the two spins have 0.17 and 0.00 states per eV and atom. With one relaxation time, the current's spin polarisation is 100%, in favour of the majority spin.", "In this method it has few carriers, whose number rests on a slight overlap of the bands, so these figures are only rough.", "The remaining notes are on the crystal's structure and ground state.", "The ground state's bands, in r²SCAN, touch or overlap only slightly, and that functional can close a real gap.", "Spin–orbit coupling takes the ground state's density of states at the Fermi level from 0.17 to 0.25 per eV per atom."]}, "run_times": {"this_property": ["r²SCAN single point with band energies, 11 runs (16 atoms, 288 k-points, spin-polarised): from 2.8 min (bands at 69 k-points) to 4.1 min (bands at 320 k-points) on 16 vCPUs (AMD EPYC), summing to 38 min.", "BoltzTraP2, band interpolation and Boltzmann transport, 4 runs (16 atoms, 11 bands): from 3 s (69 irreducible k-points) to 9 s (1,507 irreducible k-points) on 4 vCPUs (AMD EPYC), summing to 20 s.", "Together these used 10 vCPU-hours."]}}